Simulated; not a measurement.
{"formula": "Cd2Nb2O7", "space_group": "Fd-3m", "property": "electric field gradients and quadrupole couplings", "method": {"name": "r²SCAN", "program": "dft", "known_error": "In our tests on 74 crystals, 83 quadrupole couplings of various elements lay typically 10% from the measured ones, and within 25% four times in five, though small ones can be far off."}, "notes": ["The gradients are for atoms at rest. Vzz is the tensor's principal value of largest size. A coupling is the size of eQVzz/h, for the isotope's tabulated quadrupole moment Q (Stone, IAEA, INDC(NDS)-0833, 2021). A site's number counts its element's sites in the structure's order.", "The remaining notes are on the crystal's structure and ground state.", "The gap in r²SCAN is typically 20 to 30% too narrow, by our tests."], "values": {"sites": {"Cd": {"Vzz_1e21_V_per_m2": -16.5, "asymmetry": 0.0}, "Nb": {"Vzz_1e21_V_per_m2": 3.42, "asymmetry": 0.0, "Vzz_axis": "along ⟨111⟩", "isotope": "93Nb", "quadrupole_coupling_size_MHz": 26.5, "highest_NQR_line_MHz": 4.41}, "O1": {"Vzz_1e21_V_per_m2": 0.0}, "O2": {"Vzz_1e21_V_per_m2": 0.53, "asymmetry": 0.13, "isotope": "17O", "quadrupole_coupling_size_MHz": 0.329, "highest_NQR_line_MHz": 0.098}}}, "structure": {"origin_choice": 2, "cell": {"a": 10.389}, "sites": [["Cd", "16c", 0, 0, 0], ["Nb", "16d", 0.5, 0.5, 0.5], ["O", "8a", 0.125, 0.125, 0.125], ["O", "48f", 0.4317, 0.125, 0.125]], "relaxed_in": "r²SCAN", "starting_structure": "a measured one from the Crystallography Open Database"}, "ground_state": {"method": "r²SCAN", "program": "dft", "energy_above_hull_meV_per_atom": 13, "magnetic_order": "none"}, "notes_on_the_results": {"notes": ["Among the atoms of Nb, Vzz lies along 4 different directions.", "By Löwdin's projections, Nb's d orbitals hold 3.01 electrons, and dxy + dx²−y² − (dxz + dyz)/2 − dz² is +0.04, with z along the axis of Vzz. These counts move charge from anions to cations, so they compare only between sites with like neighbours, and to about 0.03 electron. A positive imbalance makes Vzz more positive, but uneven p orbitals, which aren't counted, often outweigh it."]}, "run_times": {"this_property": ["r²SCAN single point with electric field gradients (22 atoms, 5×5×5 k-mesh): 7 s on 4 vCPUs (AMD EPYC).", "r²SCAN single point (22 atoms, 5×5×5 k-mesh): 11 s on 4 vCPUs (AMD EPYC).", "Together these used 72 vCPU-seconds."]}}